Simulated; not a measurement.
{"material": "amorphous SiO₂/largely crystalline HfO₂ with an oxide layer of 75% La and 25% Dy", "family": "dipole layers between amorphous silica and largely crystalline hafnia", "design": {"dopant": "La", "codopant": "Dy", "share": 25}, "added_cations_1e14_per_cm2": {"Dy": 1.81, "La": 5.44}, "method": "Learned potentials made this structure. NEP89 quenched the two films, and PET-MAD relaxed them, and then, with every mass set to 25 u, melted the middle of the stack at 5000 K, held it at 3200 K for 4.5 ps, cooled it to 1400 K in 9 ps and then to 100 K, and relaxed it. r²SCAN in our DFT code at 500 eV (PAW, Γ point, dipole correction) then relaxed it for up to 12 steps, towards 0.12 eV/Å. Atoms tagged 0 stayed where the potentials put them, and those tagged 2 moved as one body. The undoped stacks' and crystalline oxides' values were calculated beforehand in our DFT code, with the same PAW files. A threshold shift is the vacuum step of a blank, which is the same stack with a layer of HfO₂, less this stack's. The learned potential is poor for open 4f shells, so it melted Y in place of Dy, and only the DFT relaxation tells the two apart. There Dy is trivalent, with its 4f electrons held in the core, so their levels are left out of the gap.", "check_against_measurements": "This method missed its check: for six elements, differences between mean shifts were 0.32 V off, where 0.25 was allowed and predicting no change gives 0.44. That supports a large change's direction, and not its size. The other quantities are unchecked. Measured with Dy alone, in other stacks: about −0.25 V from a 1 nm cap, of which an unknown share reached the interface (Van Elshocht et al., Journal of Vacuum Science and Technology B 27, 209, 2009).", "limits": "There is no silicon channel, gate metal or fixed charge, and the layer was put at the interface by hand. The potentials have no explicit long-range electrostatics. PET-MAD's energies favour large dipoles more than r²SCAN's do, so it probably exaggerates differences between layers. The slab's free faces can set its gap. The melt's height is fixed by an assumed volume for each oxide, which the added thickness mostly repeats.", "note": "This is one small glass. Its step scatters from glass to glass by 0.6 to 1.2 V, depending on the layer, so only the mean of many is a prediction. A state's shares are as our DFT code divides it among the atoms, and another division would give other shares.", "caution": "Some of these results are doubtful; see the notes after them.", "zero_of_the_shifts": "The blank only adds HfO₂ to HfO₂, which should shift nothing, yet its vacuum step lies 0.26 ± 0.05 V from that of the stack with no layer, for an unknown cause. So the zero of these shifts is unsure by about that much, and those from the blank were mostly more negative than the measured ones.", "threshold_shift_of_all_cells_V": {"mean": -0.62, "standard_error": 0.06, "cells": 127, "mean_from_the_stack_with_no_layer": -0.359}, "r2SCAN": {"vacuum_step_hafnia_less_silica_eV": -0.617, "slab_gap_eV": 3.957, "highest_filled_state_shares": {"Si": 0.0, "O": 0.93, "Hf": 0.01, "Dy": 0.03, "La": 0.03}, "lowest_empty_state_shares": {"Si": 0.08, "O": 0.5, "Hf": 0.04, "Dy": 0.08, "La": 0.29}, "threshold_shift_V": -0.988, "largest_force_left_eV_per_angstrom": 0.307, "dopants": {"Dy": {"effective_coordination_number": 5.14, "oxygen_bond_angstrom": 2.263, "share_of_its_oxygens_on_Si": 0.18, "share_of_its_oxygens_on_Hf": 0.73}, "La": {"effective_coordination_number": 5.58, "oxygen_bond_angstrom": 2.438, "share_of_its_oxygens_on_Si": 0.61, "share_of_its_oxygens_on_Hf": 0.5}}, "Si_O_Si_bridges": 38, "oxygens_on_one_Si": 19, "O_O_bonds": 0}, "structure_from_the_learned_potentials": {"cell_angstrom": [10.5, 10.5, 30.0], "elements": "Si Si O O Si O O Si O Si Si Si O O O O Si Si O O O O Si O O O O O Si O Si O O O O O Si O Si O Si O O O O O O O O O Si O Si Si Si Si O Si O O O O O Si Si O O O O O O Si O Hf O Hf O O O O O O O O O Hf O Hf Hf O O O O O O Hf Hf O Hf Hf O O O O O O Hf Hf O Hf Hf Hf O O Hf O Hf O O Hf O Hf O O Hf Hf O Hf O O O O O O Hf O O O O Hf O Hf O O Dy O O Dy O O La O La O O O La O O O La La La O", "tags": "01100001000110100010110101011010010101101011100000010111000111101101010122212111112121121221121211112112222111212221222222221211222111221122111111111111111111111111", "positions_angstrom": [[4.136, 7.156, 6.604], [9.15, 0.219, 14.423], [7.771, 3.159, 11.69], [8.192, 3.64, 8.922], [0.783, 10.255, 6.256], [3.46, 0.611, 9.288], [5.888, 6.121, 8.823], [6.026, 7.444, 11.797], [10.328, 5.417, 8.201], [1.398, 2.364, 6.749], [1.23, 7.497, 6.175], [4.516, 6.131, 17.047], [0.175, 0.692, 14.777], [1.045, 3.868, 6.325], [2.514, 2.852, 10.148], [9.166, 0.664, 9.121], [3.33, 0.616, 7.681], [4.938, 7.411, 9.219], [8.853, 5.258, 10.75], [4.761, 0.127, 7.141], [0.76, 8.203, 13.604], [4.723, 5.435, 18.565], [5.347, 4.935, 7.8], [3.018, 1.016, 12.04], [4.253, 4.158, 8.71], [8.561, 1.46, 13.554], [7.31, 9.97, 7.357], [1.975, 5.53, 9.744], [9.67, 7.974, 13.764], [4.71, 5.647, 6.485], [8.676, 3.68, 10.459], [0.608, 2.029, 8.13], [0.932, 1.259, 5.62], [1.045, 0.694, 10.359], [3.703, 7.352, 8.163], [3.604, 4.703, 11.482], [5.804, 9.42, 7.425], [6.718, 6.018, 12.384], [8.173, 6.407, 11.646], [8.168, 1.87, 6.975], [10.456, 1.551, 9.535], [9.794, 10.191, 6.852], [1.992, 6.03, 19.211], [8.98, 9.427, 13.412], [2.971, 6.834, 14.078], [0.265, 6.257, 5.732], [1.03, 7.616, 7.804], [5.348, 8.243, 6.357], [2.071, 10.156, 7.274], [5.714, 8.797, 8.929], [7.937, 3.423, 7.349], [10.047, 2.816, 10.475], [8.584, 0.428, 7.599], [2.577, 1.264, 10.504], [3.118, 4.367, 9.944], [6.657, 3.116, 15.844], [6.418, 3.913, 7.172], [10.377, 4.962, 6.638], [2.784, 7.264, 5.747], [4.689, 7.322, 10.818], [8.845, 7.467, 15.056], [9.611, 3.989, 16.087], [5.69, 8.472, 12.932], [0.256, 6.779, 8.969], [7.376, 2.488, 13.13], [8.318, 10.216, 15.717], [2.973, 2.084, 7.051], [0.07, 7.381, 10.371], [0.846, 8.879, 5.405], [9.373, 6.778, 12.669], [8.918, 4.305, 6.394], [2.315, 5.837, 15.145], [3.579, 0.358, 24.531], [10.199, 7.356, 23.068], [6.065, 2.106, 22.768], [0.917, 4.018, 19.026], [6.063, 5.605, 22.775], [5.072, 3.188, 15.451], [7.273, 5.859, 19.273], [7.468, 1.856, 19.049], [2.446, 3.718, 20.323], [4.659, 0.395, 20.995], [0.814, 9.104, 22.775], [4.678, 2.692, 18.589], [0.812, 5.607, 22.781], [3.905, 9.514, 17.002], [9.904, 7.76, 18.171], [2.286, 2.107, 24.16], [6.369, 3.86, 19.089], [8.828, 3.855, 24.536], [8.788, 2.111, 22.572], [2.72, 2.019, 14.94], [9.879, 0.337, 20.911], [3.541, 2.113, 22.576], [4.948, 3.959, 20.849], [10.199, 3.856, 23.065], [3.818, 2.148, 20.403], [6.918, 1.654, 16.396], [7.659, 0.276, 17.672], [9.005, 2.132, 20.382], [6.064, 9.105, 22.772], [9.576, 10.423, 18.178], [10.183, 3.888, 20.934], [3.54, 9.104, 22.579], [3.577, 3.856, 24.534], [8.786, 5.605, 22.579], [2.285, 5.605, 24.164], [3.037, 9.551, 20.588], [9.871, 5.188, 18.754], [9.588, 9.05, 19.85], [2.285, 9.104, 24.163], [1.327, 7.549, 17.869], [8.828, 0.358, 24.526], [8.826, 7.356, 24.538], [7.534, 9.104, 24.16], [9.757, 7.297, 20.915], [10.202, 0.356, 23.059], [6.386, 3.855, 24.585], [3.536, 5.605, 22.578], [7.536, 2.107, 24.156], [3.576, 7.355, 24.533], [4.952, 0.356, 23.061], [6.389, 0.358, 24.585], [1.136, 3.854, 24.591], [3.562, 5.52, 20.379], [7.534, 5.604, 24.163], [6.054, 9.501, 17.241], [8.865, 5.497, 20.463], [1.139, 0.357, 24.586], [1.136, 7.358, 24.595], [6.386, 7.356, 24.588], [1.813, 9.267, 16.847], [1.726, 3.221, 17.276], [4.096, 9.249, 19.046], [4.948, 3.856, 23.06], [8.788, 9.102, 22.577], [7.686, 3.766, 20.608], [1.312, 9.004, 19.558], [0.814, 2.108, 22.772], [4.949, 7.354, 23.062], [4.428, 7.302, 20.884], [3.581, 2.662, 16.704], [7.659, 9.374, 19.45], [10.422, 2.299, 18.961], [1.127, 0.546, 18.226], [3.256, 0.856, 17.379], [2.292, 0.876, 20.097], [0.586, 2.949, 15.197], [7.368, 3.544, 14.415], [5.93, 6.696, 16.517], [4.032, 3.012, 13.164], [5.92, 1.877, 12.966], [6.555, 8.634, 14.976], [1.689, 4.635, 14.183], [1.193, 6.348, 16.222], [7.444, 7.695, 10.924], [1.723, 6.343, 12.075], [3.591, 7.438, 17.311], [4.229, 9.628, 15.071], [3.544, 5.145, 16.137], [6.034, 7.905, 19.157], [8.745, 5.834, 16.76], [2.284, 10.061, 14.018], [6.906, 4.124, 17.117]]}, "structure_after_r2SCAN": {"cell_angstrom": [10.5, 10.5, 30.0], "elements": "Si Si O O Si O O Si O Si Si Si O O O O Si Si O O O O Si O O O O O Si O Si O O O O O Si O Si O Si O O O O O O O O O Si O Si Si Si Si O Si O O O O O Si Si O O O O O O Si O Hf O Hf O O O O O O O O O Hf O Hf Hf O O O O O O Hf Hf O Hf Hf O O O O O O Hf Hf O Hf Hf Hf O O Hf O Hf O O Hf O Hf O O Hf Hf O Hf O O O O O O Hf O O O O Hf O Hf O O Dy O O Dy O O La O La O O O La O O O La La La O", "tags": "01100001000110100010110101011010010101101011100000010111000111101101010122212111112121121221121211112112222111212221222222221211222111221122111111111111111111111111", "positions_angstrom": [[4.136, 7.156, 6.604], [9.618, 0.799, 14.288], [7.647, 3.139, 11.534], [8.192, 3.64, 8.922], [0.783, 10.255, 6.256], [3.46, 0.611, 9.288], [5.888, 6.121, 8.823], [5.985, 7.583, 11.716], [10.328, 5.417, 8.201], [1.398, 2.364, 6.749], [1.23, 7.497, 6.175], [4.766, 6.918, 16.693], [0.609, 1.175, 14.788], [1.045, 3.868, 6.325], [2.477, 2.87, 10.1], [9.166, 0.664, 9.121], [3.33, 0.616, 7.681], [4.938, 7.411, 9.219], [8.838, 5.298, 10.856], [4.761, 0.127, 7.141], [0.819, 8.37, 13.192], [4.996, 6.233, 18.216], [5.347, 4.935, 7.8], [3.152, 1.05, 11.96], [4.253, 4.158, 8.71], [9.27, 2.186, 13.451], [7.31, 9.97, 7.357], [2.028, 5.542, 9.72], [9.732, 8.475, 13.425], [4.71, 5.647, 6.485], [8.676, 3.738, 10.442], [0.608, 2.029, 8.13], [0.932, 1.259, 5.62], [1.044, 0.727, 10.378], [3.703, 7.352, 8.163], [3.749, 4.653, 11.419], [5.804, 9.42, 7.425], [6.645, 6.192, 12.366], [8.079, 6.54, 11.567], [8.168, 1.87, 6.975], [10.447, 1.571, 9.543], [9.794, 10.191, 6.852], [2.26, 6.857, 18.916], [9.429, 10.104, 13.159], [3.163, 7.637, 13.928], [0.265, 6.257, 5.732], [1.03, 7.616, 7.804], [5.348, 8.243, 6.357], [2.071, 10.156, 7.274], [5.714, 8.797, 8.929], [7.937, 3.423, 7.349], [10.037, 2.854, 10.467], [8.584, 0.428, 7.599], [2.58, 1.298, 10.48], [3.134, 4.357, 9.934], [6.859, 3.781, 15.535], [6.418, 3.913, 7.172], [10.377, 4.962, 6.638], [2.784, 7.264, 5.747], [4.582, 7.362, 10.806], [8.942, 8.242, 14.802], [9.858, 4.703, 15.716], [5.782, 8.804, 12.659], [0.256, 6.779, 8.969], [7.738, 2.676, 13.104], [8.595, 10.963, 15.465], [2.973, 2.084, 7.051], [0.116, 7.404, 10.359], [0.846, 8.879, 5.405], [9.13, 7.281, 12.501], [8.918, 4.305, 6.394], [2.495, 6.566, 14.937], [3.843, 1.155, 24.149], [10.463, 8.153, 22.686], [6.329, 2.903, 22.386], [1.165, 4.775, 18.663], [6.327, 6.402, 22.393], [5.302, 3.871, 15.061], [7.588, 6.627, 18.831], [7.685, 2.634, 18.74], [2.714, 4.518, 19.94], [4.879, 1.203, 20.608], [1.078, 9.901, 22.393], [4.914, 3.502, 18.202], [1.076, 6.404, 22.399], [4.174, 10.305, 16.721], [10.124, 8.575, 17.838], [2.55, 2.904, 23.778], [6.624, 4.643, 18.733], [9.092, 4.652, 24.154], [9.053, 2.908, 22.19], [2.953, 2.864, 14.587], [10.143, 1.146, 20.561], [3.806, 2.91, 22.194], [5.226, 4.736, 20.472], [10.463, 4.653, 22.682], [4.067, 2.959, 20.005], [7.065, 2.349, 16.167], [7.884, 1.022, 17.414], [9.25, 2.922, 20.021], [6.328, 9.902, 22.39], [9.805, 11.237, 17.874], [10.457, 4.689, 20.553], [3.804, 9.901, 22.197], [3.841, 4.652, 24.152], [9.05, 6.402, 22.197], [2.549, 6.402, 23.782], [3.23, 10.417, 20.232], [10.192, 6.017, 18.379], [9.835, 9.858, 19.516], [2.549, 9.901, 23.781], [1.549, 8.334, 17.609], [9.092, 1.156, 24.144], [9.09, 8.153, 24.156], [7.798, 9.901, 23.778], [10.04, 8.088, 20.551], [10.466, 1.153, 22.677], [6.651, 4.652, 24.203], [3.8, 6.402, 22.196], [7.8, 2.904, 23.774], [3.84, 8.152, 24.15], [5.216, 1.154, 22.679], [6.653, 1.155, 24.203], [1.4, 4.651, 24.209], [3.833, 6.314, 20.019], [7.798, 6.402, 23.78], [6.268, 10.264, 16.924], [9.156, 6.297, 20.069], [1.403, 1.154, 24.204], [1.4, 8.155, 24.213], [6.65, 8.153, 24.206], [2.087, 9.994, 16.485], [1.901, 3.901, 16.916], [4.271, 9.956, 18.74], [5.212, 4.652, 22.678], [9.052, 9.899, 22.195], [7.964, 4.584, 20.232], [1.52, 9.858, 19.186], [1.078, 2.905, 22.39], [5.213, 8.151, 22.68], [4.809, 8.022, 20.537], [3.785, 3.473, 16.343], [7.887, 10.154, 19.13], [10.64, 3.088, 18.601], [1.347, 1.379, 17.746], [3.518, 1.64, 16.998], [2.538, 1.719, 19.63], [0.756, 3.605, 14.762], [7.587, 3.989, 14.072], [6.164, 7.486, 16.146], [4.494, 2.902, 12.943], [6.542, 1.642, 13.299], [6.719, 9.632, 14.556], [1.825, 5.431, 13.946], [1.385, 7.103, 15.991], [7.295, 7.669, 10.662], [2.078, 6.67, 11.888], [3.821, 8.204, 16.958], [4.431, 10.37, 14.762], [3.752, 5.862, 15.873], [6.292, 8.63, 18.777], [8.954, 6.571, 16.424], [2.346, 10.078, 13.908], [7.124, 4.859, 16.727]]}, "notes_on_the_results": {"known_limit": "Where our DFT code holds a lanthanide's 4f shell in the core, it uses pslibrary's PAW files with an added f projector. That projector was set by agreement with VASP, so a repeat in VASP isn't wholly independent. "}, "run_times": ["melt and quench of 2 cells with the learned potential PET-MAD, 64 runs (164 atoms): 2,838 to 6,521 s each on 4 vCPUs (AMD EPYC, Intel Xeon).", "r²SCAN relaxation in our DFT code, 127 runs (164 atoms): 148 to 838 s each on 16 vCPUs (AMD EPYC, Intel Xeon).", "HSE06 single point in our DFT code, 4 runs (164 atoms): 502 to 893 s each on 16 vCPUs (AMD EPYC, Intel Xeon)."]}